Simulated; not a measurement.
{"formula": "V3Zn2N", "space_group": "P4_132", "property": "plasma frequency and Fermi velocity", "method": {"name": "r²SCAN", "program": "The DFT code and BoltzTraP2 26.3.1", "known_error": "In our tests on 28 metals, its plasma frequencies missed the measured ones by 13% in the median and were mostly too high, most of all in the magnets Fe and FeSn, at 1.7 and 2.6 times the measured."}, "notes": ["BoltzTraP2 interpolated the bands from 204 irreducible k-points. The sums over the Fermi surface are at 300 K, without spin–orbit coupling. The plasma frequency is Drude's, unscreened. All electrons are taken to have one mean free path λ, which isn't calculated. Correlations that make electrons heavier are left out."], "caution": "Some of these results are doubtful; see the notes after them.", "values": {"plasma_frequency_eV": 1.41, "rms_fermi_velocity_1e5_m_per_s": 1.76, "resistivity_times_mean_free_path_1e-16_ohm_m2": 46.1}, "structure": {"cell": {"a": 6.521}, "sites": [["V", "12d", 0.125, 0.2122, 0.4622], ["Zn", "8c", 0.0731, 0.0731, 0.0731], ["N", "4a", 0.375, 0.375, 0.375]], "relaxed_in": "r²SCAN", "starting_structure": "a calculated one from the Materials Project"}, "ground_state": {"method": "r²SCAN", "program": "dft", "energy_above_hull_meV_per_atom": 0, "magnetic_order": "none"}, "notes_on_the_results": {"notes": ["In this method it has few carriers, whose number rests on a slight overlap of the bands, so these figures are only rough."]}, "run_times": {"this_property": ["r²SCAN single point with band energies, 7 runs (24 atoms, 256 k-points): from 12 s (bands at 19 k-points) to 80 s (bands at 320 k-points) on 16 vCPUs (AMD EPYC), summing to 5.4 min.", "BoltzTraP2, band interpolation and Boltzmann transport, 4 runs (24 atoms, 10 bands): from 4 s (19 irreducible k-points) to 5 s (204 irreducible k-points) on 4 vCPUs (AMD EPYC), summing to 17 s.", "Together these used 88 vCPU-minutes."]}}